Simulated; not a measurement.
{"formula": "GaMo4S8", "space_group": "F-43m", "property": "the band gap in LAK, TASK, mTASK or HLE17, semilocal stand-ins for a hybrid", "method": {"name": "a meta-GGA made for gaps, starting from the crystal as relaxed in r²SCAN", "program": "VASP 6.6.1", "settings": {"functional": "HLE17"}, "run_in": "HLE17", "in_general": "Each meta-GGA is self-consistent on the ground state's structure and magnetic order, without spin–orbit coupling. Against measured gaps, our mean signed errors for s–p semiconductors and for insulators over 4.5 eV were: TASK +0.1 and −0.5 eV, mTASK +0.4 and +0.5, LAK −0.2 and −2.4, HLE17 −0.3 and −1.7, and r²SCAN −0.6 and −2.5. All were low for oxides with empty d shells, and TASK averaged −0.7 in oxides and fluorides. VASP gives the levels, and our own scripts find the band edges. Any check in GPAW calls Libxc through a wrapper of our own for LAK and HLE17, and makes some of its PAW files afresh.", "caveats": ["HLE17's authors scaled its exchange and correlation empirically, partly to match semiconductors' measured band gaps, and this crystal may have been among those used."]}, "values": {"band_gap_in_HLE17_in_eV": 0.32, "excess_of_the_least_direct_gap_over_the_band_gap_in_HLE17_in_eV": 0.01}, "structure": {"cell": {"a": 9.79}, "sites": [["Ga", "4a", 0, 0, 0], ["Mo", "16e", 0.3984, 0.3984, 0.3984], ["S", "16e", 0.135, 0.135, 0.135], ["S", "16e", 0.6331, 0.6331, 0.6331]], "relaxed_in": "r²SCAN", "starting_structure": "a measured one from the Crystallography Open Database"}, "notes_on_the_results": {"notes": ["Band gap in HLE17, by VASP, on the structure and in the magnetic order that r²SCAN gave: 0.32 eV, indirect, from X to W. Both edges belong to the minority spin. The least direct gap within one spin is 0.33 eV, at X.", "Band gap in r²SCAN itself, by our DFT code in the ground state: 0.21 eV, indirect, from X to Γ.", "Moments within atomic spheres in HLE17: Mo 0.20 μB (r²SCAN has 0.17)."]}, "run_times": {"this_calculation": ["VASP, HLE17 ground state and band-edge search, including its r²SCAN start (13 atoms, 72 k-points, spin-polarised): 20 min on 16 vCPUs (AMD EPYC)."]}}